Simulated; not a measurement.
{"formula": "ScAgIn", "space_group": "P6_3/mmc", "property": "magnetic ground state among collinear orders", "method": {"name": "r²SCAN", "program": "dft", "known_error": "On metals with no moment on V to Ni or in an f shell in our tests, it told rightly whether a magnet has a net moment or is an antiferromagnet in 4 of 7, gave moments to 7 of 18 that have no magnetic order, and made weak magnets' moments several times too large. Its competing phases and elements may have used any of our builds. Put on one zero, their energies agreed within 0.13 meV per atom in nine of ten, but about one magnetic run in fifty ended in another state."}, "notes": ["The moments are spins alone, and a site's is that within a sphere whose radius is about 0.4 of its atom's shortest bond.", "The polarisation is averaged over about 0.1 eV."], "caution": "Some of these results are doubtful; see the notes after them.", "values": {"magnetic_order": "ferromagnetic", "kind_of_order_is_decided_in_this_method": true, "net_moment_μB_per_formula_unit": 0.4, "magnetisation_T": 0.075, "site_moments_μB": {"Sc": 0.27}, "spin_polarisation_at_fermi_level_percent": 41, "list_of_orders": [{"order": "parallel spins", "energy_meV_per_magnetic_atom": 0}, {"order": "spins opposed in none of the Sc–Sc pairs at 3.18 Å and 2/3 at 4.75 Å", "energy_meV_per_magnetic_atom": 4.2}, {"order": "spins opposed in half of the Sc–Sc pairs at 3.18 Å and none at 4.75 Å (0.2 μB on Sc)", "energy_meV_per_magnetic_atom": 9.5}, {"order": "no moments", "energy_meV_per_magnetic_atom": 14.0}]}, "structure": {"cell": {"a": 4.742, "c": 6.37}, "sites": [["Sc", "2a", 0, 0, 0], ["Ag", "2c", "1/3", "2/3", 0.25], ["In", "2d", "1/3", "2/3", 0.75]], "relaxed_in": "r²SCAN", "starting_structure": "a calculated one, made by putting other elements into a structure from the Materials Project or the Crystallography Open Database and relaxing it with the learned potential PET-OMat"}, "ground_state": {"method": "r²SCAN", "program": "dft", "energy_above_hull_meV_per_atom": 24}, "notes_on_the_results": {"notes": ["By their coarse meshes of k-points, the list's energies can be several meV off.", "Another structure of this formula, one from OQMD in space group P-62m, lies 15 meV per atom below the crystal.", "DFT often gives a metal weak moments that the real one lacks, so this one's may not be real.", "This is the lowest state found from seven collinear starts. The list's distances and energies, per Sc, are from rougher runs with fewer k-points, on the structure relaxed from parallel spins. With the full k-points, and relaxed only where that promised a gain, the best other state lies 4.9 meV per Sc higher."]}}